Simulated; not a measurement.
{"formula": "V2O5", "space_group": "C2/m", "property": "lattice thermal conductivity", "of": {"temperature_K": 300}, "method": {"name": "the phonons' Boltzmann equation with three-phonon, four-phonon and isotope scattering, and wave-like tunnelling between branches, on forces from r²SCAN+rVV10", "program": "The DFT code, phono3py 4.13 and FourPhonon 1.3, with our own scripts for the force constants", "known_error": "In our test of r²SCAN near 300 K on 44 crystals that are bonded in three dimensions, it lay typically 13% above single crystals' measured values and 50% above polycrystals', and one in ten was off by a factor of 2."}, "notes": ["The conductivity is a mean over directions, for the perfect lattice as it is at 0 K, whether or not that survives to this temperature.", "The force constants were fitted to the forces in 206 randomly displaced supercells, with Born charges found by perturbation theory with r²SCAN.", "The strongest bonds set the cubic forces' share, which says little of a loosely held atom.", "The carriers' medians are weighted by the heat that each mode carries, and that of the free path needn't be the product of the other two. These medians follow whichever modes still carry the heat, so more scattering can raise them.", "The carriers' speed along a direction is only its part that way, and the figures that name no direction are of the mean.", "Branches are counted from the lowest at each wavevector.", "The phonons' mesh has 1,650 wavevectors, and a listed mode's share of the heat is that of all its equivalent wavevectors together. The modes nearest Γ also stand for the longer waves that the mesh misses, so their shares, and those of the lowest frequencies, depend on the mesh.", "Tunnelling between branches is in the conductivity, and is left out of the shares of the heat and of the medians.", "The grains' walls are taken to scatter every phonon. The values by axis within one grain have the bulk crystal's tunnelling.", "An element's sites are numbered in the order in which the structure lists them.", "Wavevectors q are in the reciprocal axes of the conventional cell.", "The remaining notes are on the crystal's structure and ground state.", "The gap in r²SCAN+rVV10 is typically 20 to 30% too narrow, by our tests."], "caution": "The crystal's structure or ground state is in some doubt; see the notes after the results.", "values": {"conductivity_W_per_m_K": 7.1, "conductivity_by_axis_W_per_m_K": {"a": 6.3, "b": 11, "c": 3.9}, "isotopically_pure_conductivity_W_per_m_K": 7.1, "conductivity_in_100_nm_grains_W_per_m_K": 5.2, "conductivity_by_axis_within_one_100_nm_grain_W_per_m_K": {"a": 4.3, "b": 8.1, "c": 3.1}, "frequency_below_which_heat_is_carried_in_100_nm_grains_cm-1": {"50%": 103, "90%": 446}, "percent_of_heat_by_the_lowest_three_branches_in_100_nm_grains": 64, "lattice_thermal_diffusivity_mm2_per_s": 3.0, "isochoric_heat_capacity_MJ_per_m3_K": 2.39, "heat_carriers": {"median_free_path_nm": 22, "median_speed_km_per_s": 3.3, "median_lifetime_ps": 6.2, "percent_of_heat_capacity_that_carries_half_the_heat": 1.5}, "heat_carriers_along_the_best_direction": {"median_speed_km_per_s": 3.2, "median_lifetime_ps": 5.5, "percent_of_heat_capacity_that_carries_half_the_heat": 1.0}, "heat_carriers_along_the_worst_direction": {"median_speed_km_per_s": 2.0, "median_lifetime_ps": 3.6, "percent_of_heat_capacity_that_carries_half_the_heat": 1.8}, "frequency_below_which_heat_is_carried_cm-1": {"50%": 79, "90%": 370}, "percent_of_heat_by_frequency_cm-1": {"0 to 100": 60, "100 to 200": 19, "200 to 300": 4, "300 to 400": 8, "400 to 500": 3, "500 to 600": 2, "over 600": 4}, "percent_of_heat_by_branch": {"1": 17, "2": 27, "3": 29, "4": 2, "5": 3, "6": 3, "7 to 21": 18}, "modes_that_carry_the_most_heat": [{"branch": 3, "at": "q = (1/5, 1/15, 0)", "equivalent_wavevectors": 4, "frequency_cm-1": 67, "speed_km_per_s": 7.4, "lifetime_ps": 21, "percent_of_heat": 3.0}, {"branch": 3, "at": "q = (0, 1/15, 1/11)", "equivalent_wavevectors": 4, "frequency_cm-1": 60, "speed_km_per_s": 7.5, "lifetime_ps": 17, "percent_of_heat": 2.7}, {"branch": 3, "at": "q = (0, 1/15, 0)", "equivalent_wavevectors": 2, "frequency_cm-1": 53, "speed_km_per_s": 8.2, "lifetime_ps": 23, "percent_of_heat": 2.5}, {"branch": 2, "at": "q = (1/5, 0, 0)", "equivalent_wavevectors": 2, "frequency_cm-1": 21, "speed_km_per_s": 3.5, "lifetime_ps": 130, "percent_of_heat": 2.2}, {"branch": 3, "at": "q = (1/5, 0, 0)", "equivalent_wavevectors": 2, "frequency_cm-1": 45, "speed_km_per_s": 7.5, "lifetime_ps": 28, "percent_of_heat": 2.2}, {"branch": 2, "at": "q = (0, 1/15, 0)", "equivalent_wavevectors": 2, "frequency_cm-1": 25, "speed_km_per_s": 4.1, "lifetime_ps": 79, "percent_of_heat": 2.0}, {"branch": 3, "at": "q = (1/5, 1/15, 1/11)", "equivalent_wavevectors": 4, "frequency_cm-1": 75, "speed_km_per_s": 6.9, "lifetime_ps": 14, "percent_of_heat": 1.6}, {"branch": 3, "at": "q = (1/5, 1/15, −1/11)", "equivalent_wavevectors": 4, "frequency_cm-1": 73, "speed_km_per_s": 6.7, "lifetime_ps": 12, "percent_of_heat": 1.3}], "heat_capacity_weighted_anharmonic_linewidth_percent_of_frequency": 2.6, "cubic_forces_at_classical_thermal_displacements_percent_of_harmonic": 15, "four_phonon_percent_of_heat_carrying_phonons_scattering": 11, "tunnelling_percent_of_conductivity": 5}, "measured": ["Measured on V2O5 (Pmmn): thermal conductivity 4.4 W/(m K) (298 K)."], "structure": {"cell": {"a": 11.509, "b": 3.539, "c": 4.241, "beta": 90.38}, "sites": [["V", "4i", 0.1483, 0, 0.1091], ["O", "2a", 0, 0, 0], ["O", "4i", 0.1467, 0, 0.4811], ["O", "4i", 0.3186, 0, -0.0012]], "relaxed_in": "r²SCAN+rVV10", "starting_structure": "a calculated one from the Open Quantum Materials Database"}, "ground_state": {"method": "r²SCAN+rVV10", "program": "dft", "energy_above_hull_meV_per_atom": 15, "magnetic_order": "none"}, "notes_on_the_results": {"notes": ["The conductivity would be 14% higher without four-phonon scattering, and 1% lower in the relaxation-time approximation.", "Our own correction for the longest sound waves, which phono3py's mesh samples poorly, gives 10% of the conductivity.", "Tunnelling isn't calculated again for the mean values without four-phonon scattering, with one isotope of each element and in grains, but is held at 0.32 W/(m K).", "By the fitted force constants, the lowest optical mode at Γ is 160 cm⁻¹, moving the atoms mostly along b, with 67% of its kinetic energy on V and 33% on O (30% on O2); and the lowest mode of the waves that double the cell, at the zone-boundary point q = (1, 0, 0), is 66 cm⁻¹, moving the atoms mostly along b, with 61% of its kinetic energy on V and 39% on O (24% on O2 and 15% on O3).", "A separate calculation of its harmonic spectrum, by frozen waves, found no imaginary mode at its own wavevectors.", "The remaining notes are on the crystal's structure and ground state.", "The crystal lies 15 meV per atom above another structure of this formula, one from our own calculations in space group P4/n."]}, "run_times": {"this_property": ["Drawing of randomly displaced supercells: 2 s on 4 vCPUs (AMD EPYC).", "r²SCAN+rVV10 single point, 124 runs: from 11 s (21 atoms, 24 k-points) to 28 s (35 atoms, 12 k-points) on 4 vCPUs (AMD EPYC), summing to 40 min.", "r²SCAN+rVV10 single point, 86 runs: from 7 s (35 atoms, 15 k-points) to 27 s (35 atoms, 48 k-points) on 16 vCPUs (AMD EPYC), summing to 14 min.", "r²SCAN DFPT permittivity and Born charges with their ground state (7 atoms, 200 k-points, further k-points of its own for the field's response): 11 s on 16 vCPUs (AMD EPYC).", "phono3py and FourPhonon, phonon Boltzmann transport with three-phonon scattering and randomly sampled four-phonon processes, after a fit of force constants to given forces (7 atoms, 1,650 three-phonon q-points): 5.1 min on 16 vCPUs (Intel Xeon).", "Together these used 7.9 vCPU-hours."]}}